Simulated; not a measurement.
{"formula": "SrCeTi2O6", "space_group": "I-42m", "property": "plasma frequency and Fermi velocity", "method": {"name": "r²SCAN+U (U = 1 eV on Ce and 1.4 eV on Ti)", "program": "The DFT code and BoltzTraP2 26.3.1", "known_error": "In our tests on 28 metals, its plasma frequencies missed the measured ones by 13% in the median and were mostly too high, most of all in the magnets Fe and FeSn, at 1.7 and 2.6 times the measured."}, "notes": ["BoltzTraP2 interpolated the bands from 163 irreducible k-points. The sums over the Fermi surface are at 300 K, without spin–orbit coupling. The plasma frequency is Drude's, unscreened. All electrons are taken to have one mean free path λ, which isn't calculated. Correlations that make electrons heavier are left out.", "These figures depend on the U, and this method can leave a real Mott insulator metallic.", "These are the figures of the magnetic order that is given, and can change much with that order.", "Where Ce's 4f states lie at the Fermi level, their correlation can make the real velocity and plasma frequency far lower.", "The remaining notes are on the crystal's structure and ground state.", "r²SCAN+U can choose the wrong magnetic order, or give one to a crystal that really has none."], "caution": "The crystal's structure or ground state is in some doubt; see the notes after the results.", "values": {"plasma_frequency_eV": 2.61, "rms_fermi_velocity_1e5_m_per_s": 3.95, "resistivity_times_mean_free_path_1e-16_ohm_m2": 28.7, "lowest_plasma_frequency_eV": 2.47, "highest_plasma_frequency_eV": 2.87, "resistivity_times_mean_free_path_along_best_axis_1e-16_ohm_m2": 24.8, "resistivity_times_mean_free_path_along_worst_axis_1e-16_ohm_m2": 31.2, "spin_polarisation_of_current_percent": 100}, "structure": {"cell": {"a": 5.507, "c": 7.944}, "sites": [["Sr", "2a", 0, 0, 0], ["Ce", "2b", 0, 0, 0.5], ["Ti", "4d", 0, 0.5, 0.25], ["O", "4c", 0, 0.5, 0], ["O", "8i", 0.2024, 0.2024, 0.2573]], "relaxed_in": "r²SCAN+U (U = 1 eV on Ce and 1.4 eV on Ti)", "starting_structure": "a calculated one, made by putting other elements into a structure from the Materials Project or the Crystallography Open Database and relaxing it with the learned potential PET-OMat"}, "ground_state": {"method": "r²SCAN+U", "program": "dft", "energy_above_hull_meV_per_atom": 19, "magnetic_order": "ferrimagnetic"}, "notes_on_the_results": {"notes": ["The plasma frequency is 2.47 eV in the ab plane and 2.87 along c, with a root mean square of 2.61.", "The resistivity times λ is 31.2 × 10⁻¹⁶ Ω m² in the ab plane and 24.8 along c, with a harmonic mean of 28.7.", "The mean plasma frequency is 0.01 eV for the spin of the positive moments and 2.61 eV for the spin of the negative moments, which add in squares. In these sums the two spins have 0.00 and 0.20 states per eV and atom. With one relaxation time, the current's spin polarisation is 100%, in favour of the spin of the negative moments.", "The remaining notes are on the crystal's structure and ground state.", "Another structure of this formula, one built by analogy with a form of CaPrTi₂O₆, in space group Pc, lies 14 meV per atom below the crystal.", "The Ti ions lie on a symmetry axis and, by a rough count from the net moment, may have their d level partly filled, and no run started from a Jahn–Teller distortion that alternates from ion to ion. So r²SCAN+U could have missed a gap that needs such a distortion, or an order of the orbitals or charges.", "The crystal comes out as a metal with its U, which suits insulators: a U favours moments, and an order of charges or orbitals that would open a gap can be missed."]}, "run_times": {"this_property": ["r²SCAN+U single point with band energies, 3 runs (10 atoms, 9×9×9 k-mesh, spin-polarised): from 39 s (bands at 66 k-points) to 77 s (bands at 320 k-points) on 16 vCPUs (Intel Xeon), summing to 2.7 min.", "BoltzTraP2, band interpolation and Boltzmann transport, 2 runs (10 atoms, 10 bands): 5 s (66 irreducible k-points) and 5 s (163 irreducible k-points) on 4 vCPUs (AMD EPYC).", "Together these used 44 vCPU-minutes."]}}